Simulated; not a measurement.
{"formula": "BaAgGa2Sn", "space_group": "Imm2", "property": "relaxed structure and formation energy", "method": {"name": "r²SCAN", "program": "dft", "known_error": "On alloys and other crystals with few anions or none in our tests, it missed measured formation enthalpies by 0.05 eV per atom and volumes by 1.5% on average. Its competing phases and elements may have used any of our builds. Put on one zero, their energies agreed within 0.13 meV per atom in nine of ten, but about one magnetic run in fifty ended in another state."}, "notes": ["A learned potential took the relaxation's first steps, and DFT finished it. No distortion of lower symmetry was looked for, except any that an order of spins or orbitals brings, so the crystal may be unstable against one.", "The values with spin–orbit coupling rest on a further run, with no atom moved. All the others leave it out.", "The hull is built from a list of measured and predicted phases of these elements, in the same method. Most of those were relaxed by a learned potential and then loosely by DFT, which in a few left the potential's cell as it was.", "In our tests the cohesive energies of 22 transition metals missed by 0.4 eV per atom on average, and a compound carries its elements' errors in proportion.", "The states at the Fermi level are averaged over about 0.1 eV.", "A label such as Ga1 counts that element's sites, in the structure's order.", "The formation energy is relative to bcc Ba, fcc Ag, α-Ga and grey Sn.", "Our list of phases has no other structure of this formula, so none was compared.", "r²SCAN puts grey tin, the reference for Sn, about 0.1 eV per atom too far below white tin, the metal (against the real difference in Mehl et al., arXiv:2010.07168). So a metal's formation energy can be about 0.1 eV too high for each Sn atom, as our fit to measured intermetallics also finds, with a wide scatter. That changes its energy above the hull only where elemental Sn is a competing phase."], "structure": {"cell": {"a": 4.565, "b": 4.763, "c": 11.442}, "sites": [["Ba", "2a", 0, 0, 0], ["Ag", "2a", 0, 0, 0.3786], ["Ga", "2a", 0, 0, 0.6089], ["Ga", "2b", 0, 0.5, 0.7455], ["Sn", "2b", 0, 0.5, 0.2498]], "relaxed_in": "r²SCAN", "before_relaxation": {"source": "a calculated one from the Alexandria database", "space_group": "Imm2", "cell": {"a": 4.641, "b": 4.747, "c": 11.606}, "sites": [["Ba", "2a", 0, 0, 0], ["Ag", "2a", 0, 0, 0.3802], ["Ga", "2a", 0, 0, 0.6078], ["Ga", "2b", 0, 0.5, 0.7486], ["Sn", "2b", 0, 0.5, 0.2486]]}}, "values": {"formation_energy_eV_per_atom": -0.427, "energy_above_hull_meV_per_atom": 43, "cohesive_energy_eV_per_atom": 3.2, "band_gap_eV": 0.0, "states_at_fermi_level_per_eV_per_atom": 0.39, "unenhanced_sommerfeld_coefficient_mJ_per_K2_per_mol_of_atoms": 0.91, "density_g_per_cm3": 6.72, "volume_Å3_per_atom": 24.88, "magnetic_order": "none", "formation_energy_with_spin_orbit_eV_per_atom": -0.428, "band_gap_with_spin_orbit_eV": 0.0, "states_at_fermi_level_with_spin_orbit_per_eV_per_atom": 0.38, "dimensions_of_bonding": 3, "is_polar": true, "nearest_neighbours_Å": {"Ag–Ga": 2.63, "Ga–Sn": 2.79, "Ba–Ga": 3.53}, "neighbours": {"Ba": "8 Ga (4 at 3.53, 2 at 3.62 and 2 at 3.76 Å), 4 Ag at 3.58 Å and 4 Sn (2 at 3.66 and 2 at 3.72 Å)", "Ag": "3 Ga (1 at 2.63 and 2 at 2.74 Å), 2 Sn at 2.80 Å and 4 Ba at 3.58 Å", "Ga1": "1 Ag at 2.63 Å, 2 Sn at 2.79 Å, 2 Ga at 2.85 Å and 4 Ba at 3.53 Å", "Ga2": "2 Ag at 2.74 Å, 2 Ga at 2.85 Å, 4 Sn at 3.30 Å and 4 Ba (2 at 3.62 and 2 at 3.76 Å) [distorted cuboctahedron]", "Sn": "6 Ga (2 at 2.79 and 4 at 3.30 Å), 2 Ag at 2.80 Å and 4 Ba (2 at 3.66 and 2 at 3.72 Å) [distorted cuboctahedron]"}, "lowest_mixture_of_other_formulas": [{"formula": "BaGa4", "space_group": "I4/mmm", "share_of_atoms": 0.5, "formation_energy_eV_per_atom": -0.509, "structure_is_from": "the Materials Project"}, {"formula": "BaAg2Sn2", "space_group": "I4/mmm", "share_of_atoms": 0.5, "formation_energy_eV_per_atom": -0.432, "structure_is_from": "the Materials Project"}], "energy_above_that_mixture_meV_per_atom": 43}, "notes_on_the_results": {"notes": ["No moments survive from a start with parallel spins."]}, "run_times": {"relaxation_and_ground_state": ["The learned potential PET-MAD, first guess at the structure, which DFT may not use (5 atoms): 14 s on 4 vCPUs (AMD EPYC).", "r²SCAN single point, 4 runs (5 atoms): from 9 s (75 k-points, spin-polarised) to 22 s (864 k-points) on 4 vCPUs (AMD EPYC), summing to 57 s.", "r²SCAN relaxation (5 atoms, 320 k-points, 5 steps): 26 s on 4 vCPUs (AMD EPYC).", "r²SCAN relaxation (5 atoms, 864 k-points, 6 steps): 20 s on 16 vCPUs (AMD EPYC).", "r²SCAN single point with band energies (5 atoms, 432 k-points, bands at 258 k-points): 38 s on 4 vCPUs (AMD EPYC).", "r²SCAN single point with density of states (5 atoms, 147 k-points, 1,176-point k-mesh for the density of states): 22 s on 4 vCPUs (AMD EPYC).", "r²SCAN+SOC single point with density of states (5 atoms, 147 k-points, 1,176-point k-mesh for the density of states): 27 s on 16 vCPUs (AMD EPYC).", "Together these used 23 vCPU-minutes."]}}